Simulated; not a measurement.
{"formula": "La6Ag5Zn", "space_group": "Immm", "property": "electric field gradients and quadrupole couplings", "method": {"name": "r²SCAN", "program": "dft", "known_error": "In our tests on 74 crystals, 83 quadrupole couplings of various elements lay typically 10% from the measured ones, and within 25% four times in five, though small ones can be far off."}, "caution": "Some of these results are doubtful; see the notes after them.", "values": {"sites": null}, "structure": {"cell": {"a": 5.395, "b": 7.592, "c": 16.175}, "sites": [["La", "4g", 0, 0.2533, 0], ["La", "8l", 0, 0.2484, 0.3344], ["Ag", "2b", 0, 0.5, 0.5], ["Ag", "4i", 0, 0, 0.1661], ["Ag", "4j", 0.5, 0, 0.3345], ["Zn", "2c", 0.5, 0.5, 0]], "relaxed_in": "r²SCAN", "starting_structure": "a calculated one from the Alexandria database"}, "ground_state": {"method": "r²SCAN", "program": "dft", "energy_above_hull_meV_per_atom": 9, "magnetic_order": "none"}, "notes_on_the_results": {"notes": ["The gradients are for atoms at rest. Vzz is the tensor's principal value of largest size, in 10²¹ V/m², and η its asymmetry. C_Q is the size of eQVzz/h, for ¹³⁹La, which has spin 7/2 and Q = +206 mb (Stone, IAEA, INDC(NDS)-0833, 2021). A site's number counts its element's sites in the structure's order. None is given as a value, since a gradient at La didn't settle.", "The gradient at La1 didn't settle, since its Vzz of about −0.23 changes by 0.06 on a coarser mesh of k-points.", "At La2, Vzz = +0.48 at 71° to its shortest bond (to Zn) and η = 0.46, so ¹³⁹La has C_Q = 2.40 MHz and its highest NQR line at 0.503 MHz. A coarser mesh of k-points changes it by 14%.", "Vzz at other sites: Ag1 −0.89, Ag2 +0.42, Ag3 +0.62 (with η = 0.86, so of unsure sign), Zn −0.44. Vzz at Ag1 is unsure, since it changes much with the k-points.", "At another element's site that isn't called unsure, a coarser mesh of k-points may change the gradient by up to a quarter, or by 0.04 × 10²¹ V/m² where it is small."]}, "run_times": {"this_property": ["r²SCAN single point with electric field gradients (12 atoms, 560 k-points): 19 s on 16 vCPUs (AMD EPYC).", "r²SCAN single point with electric field gradients (12 atoms, 243 k-points): 39 s on 4 vCPUs (AMD EPYC).", "Together these used 7.7 vCPU-minutes."]}}